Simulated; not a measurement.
{"formula": "Pb5V3O12F", "space_group": "P6_3/m", "property": "effective masses", "method": {"name": "r²SCAN without spin–orbit coupling or phonons, as the bare bands' conductivity masses, averaged over each edge's carriers at 300 K", "program": "The DFT code and BoltzTraP2 26.3.1"}, "notes": ["A carrier's mass is the harmonic mean over directions.", "The distance to the next band is the least at one k-point, among the states within 0.1 eV of the edge.", "Spin–orbit coupling on its heavy atoms can change the masses markedly.", "The remaining notes are on the crystal's structure and ground state.", "In our tests on thirteen oxides of pentavalent V, the gap in r²SCAN was from 13% narrower than the measured one to 30% wider, and more often wider.", "With spin–orbit coupling a gap in r²SCAN is usually too narrow, so it needn't be nearer the real one than the gap without."], "caution": "Some of these results are doubtful; see the notes after them.", "structure": {"cell": {"a": 10.194, "c": 7.431}, "sites": [["Pb", "4f", "1/3", "2/3", 0.0091], ["Pb", "6h", 0.2487, 0.0088, 0.25], ["V", "6h", 0.4024, 0.3753, 0.25], ["O", "6h", 0.1662, 0.6724, 0.25], ["O", "6h", 0.5229, 0.1202, 0.25], ["O", "12i", 0.0882, 0.3455, 0.568], ["F", "2a", 0, 0, 0.25]], "relaxed_in": "r²SCAN", "starting_structure": "a calculated one from the Materials Cloud three-dimensional crystals database, as copied in the data set Massive Atomic Diversity"}, "values": {"electron_mass_mₑ": 3.9, "electron_masses_by_direction_mₑ": {"in the ab plane": 4.3, "along c": 3.3}, "electron_density_of_states_mass_mₑ": 4.1, "effective_density_of_conduction_states_at_300_K_per_cm3": 2.1e+20, "conduction_bottom_at": "K", "distance_to_the_next_conduction_band_eV": 0.1, "hole_mass_mₑ": 5.0, "hole_masses_by_direction_mₑ": {"in the ab plane": 24, "along c": 1.9}, "hole_density_of_states_mass_mₑ": 9.4, "effective_density_of_valence_states_at_300_K_per_cm3": 7.2e+20, "valence_top_at": "A", "distance_to_the_next_valence_band_eV": 0.0}, "ground_state": {"method": "r²SCAN", "program": "dft", "energy_above_hull_meV_per_atom": 0, "magnetic_order": "none"}, "notes_on_the_results": {"notes": ["Two bands meet at the valence top, to within 5 meV.", "The remaining notes are on the crystal's structure and ground state.", "The ground state's band edges weren't searched for again with spin–orbit coupling, so its gap with that may be too wide."], "on_the_method": {"known_error": "We have no test on bands as narrow as its electrons' and holes', whose masses depend strongly on the functional, and whose real carriers often hop as small polarons."}}, "run_times": {"this_property": ["r²SCAN single point with band energies, 5 runs (42 atoms, 3×3×3 k-mesh): from 12 s (bands at 16 k-points) to 1.7 min (bands at 320 k-points) on 16 vCPUs (AMD EPYC), summing to 4.8 min.", "r²SCAN single point with band energies (42 atoms, 3×3×3 k-mesh, bands at 1 k-point): 20 s on 4 vCPUs (AMD EPYC).", "BoltzTraP2, band interpolation and Boltzmann transport (42 atoms, 14 bands, 165 irreducible k-points): 4 s on 4 vCPUs (Intel Xeon).", "Together these used 79 vCPU-minutes."]}}